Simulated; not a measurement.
{"formula": "Mn3Cu4Ge2", "space_group": "P-62m", "property": "electric field gradients and quadrupole couplings", "method": {"name": "r²SCAN", "program": "dft", "known_error": "In our tests on 74 crystals, none a known magnet or with a U, 83 quadrupole couplings lay typically 10% from the measured ones, but small ones can be far off, and in four salts with nearly degenerate d orbitals Fe's Mössbauer splittings were mostly 1.6 to 3 times too large."}, "notes": ["The gradients are for atoms at rest. Vzz is the tensor's principal value of largest size. A coupling is the size of eQVzz/h, for the isotope's tabulated quadrupole moment Q (Stone, IAEA, INDC(NDS)-0833, 2021). A site's number counts its element's sites in the structure's order.", "The gradients are those of the magnetic state, whose order, uneven filling of the orbitals or slight distortion can give a site a gradient or an asymmetry that the structure's symmetry forbids. Where it makes a site's atoms differ, the largest is given. An NQR line leaves out the hyperfine field of that order, which would split it.", "The remaining notes are on the crystal's structure and ground state.", "r²SCAN can give a metal moments that are too large, or that the real one lacks, and can choose the wrong order.", "r²SCAN's large moments on Mn made several metals' volumes over 5% too large in our tests."], "caution": "Some of these results are doubtful; see the notes after them.", "values": {"sites": {"Mn": {"Vzz_1e21_V_per_m2": 1.84, "asymmetry": 0.75, "isotope": "55Mn", "quadrupole_coupling_size_MHz": 14.7, "highest_NQR_line_MHz": 4.05}, "Cu1": {"Vzz_1e21_V_per_m2": 2.26, "asymmetry": 0.0, "Vzz_axis": "along c", "isotope": "63Cu", "quadrupole_coupling_size_MHz": 12.0, "highest_NQR_line_MHz": 6.01}, "Cu2": {"Vzz_1e21_V_per_m2": 2.58, "asymmetry": 0.89, "Vzz_axis": "at right angles to c", "isotope": "63Cu", "quadrupole_coupling_size_MHz": 13.7, "highest_NQR_line_MHz": 7.72}, "Ge": {"Vzz_1e21_V_per_m2": 8.73, "asymmetry": 0.0, "isotope": "73Ge", "quadrupole_coupling_size_MHz": 41.4, "highest_NQR_line_MHz": 6.9}}}, "structure": {"cell": {"a": 6.979, "c": 2.834}, "sites": [["Mn", "3f", 0.3652, 0, 0], ["Cu", "1a", 0, 0, 0], ["Cu", "3g", 0.7071, 0, 0.5], ["Ge", "2d", "1/3", "2/3", 0.5]], "relaxed_in": "r²SCAN", "starting_structure": "a calculated one from the Alexandria database"}, "ground_state": {"method": "r²SCAN", "program": "dft", "energy_above_hull_meV_per_atom": 56, "magnetic_order": "ferromagnetic"}, "notes_on_the_results": {"notes": ["By Löwdin's projections, Cu1's d orbitals hold 9.76 electrons, and dxy + dx²−y² − (dxz + dyz)/2 − dz² is −0.03, with z along the axis of Vzz; Cu2's d orbitals hold 9.74 electrons, and dxy + dx²−y² − (dxz + dyz)/2 − dz² is +0.05, with z along the axis of Vzz. These counts move charge from anions to cations, so they compare only between sites with like neighbours, and to about 0.03 electron. A positive imbalance makes Vzz more positive, but uneven p orbitals, which aren't counted, often outweigh it.", "At Mn and Ge, a coarser mesh of k-points may change the gradient by up to a quarter, or by 0.04 × 10²¹ V/m² where it is small.", "Where the asymmetry is near 1, Vzz's sign and axis say little."]}, "run_times": {"this_property": ["r²SCAN single point with electric field gradients, 2 runs (9 atoms, spin-polarised): 47 s (1,782 k-points) and 87 s (4,176 k-points) on 16 vCPUs (AMD EPYC).", "r²SCAN single point (9 atoms, 882 k-points, spin-polarised): 2.1 min on 4 vCPUs (AMD EPYC).", "Together these used 44 vCPU-minutes."]}}